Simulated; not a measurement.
{"formula": "Ho2RhIn8", "space_group": "P4/mmm", "property": "electric field gradients and quadrupole couplings", "method": {"name": "r²SCAN", "program": "our DFT code", "known_error": "In our tests on 74 crystals, 83 quadrupole couplings of various elements lay typically 10% from the measured ones, and within 25% four times in five, though small ones can be far off."}, "notes": ["The gradients are for atoms at rest. Vzz is the tensor's principal value of largest size. A coupling is the size of eQVzz/h, for the isotope's tabulated quadrupole moment Q (Stone, IAEA, INDC(NDS)-0833, 2021). A site's number counts its element's sites in the structure's order.", "Spin–orbit coupling is left out, which can move the gradients at and beside In. In our tests it moved some heavy elements' by next to nothing, and Bi's in Bi₂Se₃ by over half.", "In our tests on five metals of lanthanides with 4f in the core, each relaxed in both codes, our DFT code's and VASP's gradients at atoms other than the lanthanide and Pt differed by up to a quarter, and small ones and their asymmetries by more.", "Any hyperfine field from the 4f moments of Ho is left out.", "The remaining notes are on the crystal's structure and ground state.", "Ho is calculated as trivalent, with its 4f electrons held in the core, so their moment and levels are left out. Its PAW file is pslibrary's, regenerated with an added f projector that was set by agreement with VASP."], "caution": "Some of these results are doubtful; see the notes after them.", "values": {"sites": {"Ho": {"Vzz_1e21_V_per_m2": null}, "Rh": {"Vzz_1e21_V_per_m2": 0.2, "asymmetry": 0.0}, "In1": {"Vzz_1e21_V_per_m2": 12.8, "asymmetry": 0.19, "Vzz_axis": "at right angles to c", "isotope": "115In", "quadrupole_coupling_size_MHz": 239, "highest_NQR_line_MHz": 39.7}, "In2": {"Vzz_1e21_V_per_m2": 9.53, "asymmetry": 0.0, "Vzz_axis": "along c", "isotope": "115In", "quadrupole_coupling_size_MHz": 178, "highest_NQR_line_MHz": 29.6}, "In3": {"Vzz_1e21_V_per_m2": 19.4, "asymmetry": 0.47, "Vzz_axis": "at right angles to c", "isotope": "115In", "quadrupole_coupling_size_MHz": 363, "highest_NQR_line_MHz": 59.4}}}, "structure": {"cell": {"a": 4.605, "c": 12.014}, "sites": [["Ho", "2g", 0, 0, 0.3098], ["Rh", "1a", 0, 0, 0], ["In", "2e", 0, 0.5, 0.5], ["In", "2h", 0.5, 0.5, 0.3081], ["In", "4i", 0, 0.5, 0.1237]], "relaxed_in": "r²SCAN", "starting_structure": "a calculated one from the Open Quantum Materials Database"}, "ground_state": {"method": "r²SCAN", "program": "our DFT code", "energy_above_hull_meV_per_atom": 0, "magnetic_order_without_4f_moments": "none"}, "notes_on_the_results": {"notes": ["In 10²¹ V/m², Vzz comes out as −1.07 (asymmetry 0.00) at Ho. That isn't given as a value, since the 4f electrons are frozen as a round shell, which leaves out their own gradient.", "By Löwdin's projections, In1's p orbital along the axis of Vzz holds 0.55 electrons, and the two across it 0.73 each on average; In2's p orbital along the axis of Vzz holds 0.60 electrons, and the two across it 0.74 each on average; In3's p orbital along the axis of Vzz holds 0.52 electrons, and the two across it 0.74 each on average. These counts move charge from anions to cations, so they compare only between sites with like neighbours, and to about 0.03 electron. In our tests such counts followed large changes of a gradient, but not always those of about 10%.", "At Rh, a coarser mesh of k-points may change the gradient by up to a quarter, or by 0.04 × 10²¹ V/m² where it is small."]}, "run_times": {"this_property": ["Our DFT code, r²SCAN single point with electric field gradients (11 atoms, 726 k-points): 14 s on 16 vCPUs (AMD EPYC).", "Our DFT code, r²SCAN single point with electric field gradients (11 atoms, 384 k-points): 35 s on 4 vCPUs (AMD EPYC).", "Our DFT code, r²SCAN single point (11 atoms, 384 k-points): 38 s on 4 vCPUs (AMD EPYC).", "Together these used 8.6 vCPU-minutes."]}}